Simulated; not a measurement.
{"formula": "BaYCoMnO5", "space_group": "Cm", "property": "magnetic moments under pressure", "method": {"name": "r²SCAN+U (U = 2.3 eV on Co and 1.7 eV on Mn), from cells of slightly less and more volume with the shape and atoms relaxed, at 0 K", "program": "dft", "known_error": "In our tests of r²SCAN on three strongly magnetic metals, the net moment's fall with pressure was within 12% of the measured one in two of them, but three times too small in YFe₂, and in 29 crystals whose d ln m/d ln V was 1 or more, another meta-GGA found no magnetic order in half, and typically differed by a factor of two in the rest."}, "notes": ["The remaining notes are on the crystal's structure and ground state.", "r²SCAN+U can choose the wrong magnetic order, or give one to a crystal that really has none.", "With a U, an order of the d orbitals can distort a crystal far more than it really does."], "caution": "Some of these results are doubtful; see the notes after them.", "structure": {"cell": {"a": 7.813, "b": 7.776, "c": 8.54, "beta": 117.19}, "sites": [["Ba", "2a", 0, 0, 0], ["Ba", "2a", 0.4988, 0, 0.0013], ["Y", "2a", 0.2388, 0, 0.4839], ["Y", "2a", 0.7374, 0, 0.4829], ["Co", "4b", 0.3759, 0.2511, 0.2551], ["Mn", "4b", 0.109, 0.25, 0.7244], ["O", "2a", 0.0855, 0, 0.6777], ["O", "2a", 0.3999, 0, 0.3078], ["O", "2a", 0.5855, 0, 0.6773], ["O", "2a", 0.9006, 0, 0.3085], ["O", "4b", 0.1467, 0.2501, 0.303], ["O", "4b", 0.2387, 0.2501, 0.988], ["O", "4b", 0.3341, 0.25, 0.6748]], "relaxed_in": "r²SCAN+U (U = 2.3 eV on Co and 1.7 eV on Mn)", "starting_structure": "a calculated one from the Materials Project"}, "values": {"log_moment_slope_with_log_volume": 0.27, "hydrostatic_bulk_modulus_GPa": 134}, "ground_state": {"method": "r²SCAN+U", "program": "dft", "energy_above_hull_meV_per_atom": 40, "magnetic_order": "ferrimagnetic", "kind_of_order_is_decided_in_this_method": false}, "notes_on_the_results": {"notes": ["With 2% less and more volume (steps of 0.02 in ln V), and the shape and atoms relaxed, in the same magnetic order, the pressure changes by +2.78 and −2.57 GPa, which is a bulk modulus of 134 GPa. Each 1% of volume changes a by 0.23%, b by 0.21% and c by 0.49%, and the angles too.", "The integral of the spin density's size, which is 0.79 μB per atom, changes by −0.53% when squeezed and by +0.53% when stretched, so d ln m/d ln V is 0.27. The net moment changes by +0.001 and −0.001 μB per formula unit.", "Its elastic constants didn't settle whether the structure is mechanically stable, and these results are for it with its symmetry kept.", "The remaining notes are on the crystal's structure and ground state.", "The crystal's structure is within 0.1 Å of space group P4mm.", "The crystal's relaxation began in space group Fmm2 with 18 atoms in the primitive cell, and didn't keep that symmetry.", "Another structure of this formula, one from the Materials Project in space group P4/nmm, lies 31 meV per atom below the crystal.", "The crystal comes out as a metal with its U, which suits insulators: a U favours moments, and an order of charges or orbitals that would open a gap can be missed."]}, "run_times": {"this_property": ["r²SCAN+U relaxation in a fixed cell, 9 runs (18 atoms, 432 k-points, spin-polarised): from 7.3 min (3 steps) to 26 min (5 steps) on 16 vCPUs (Intel Xeon), summing to 2.3 h."]}}